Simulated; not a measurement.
{"formula": "Pd14SnTe", "space_group": "P4/mmm", "property": "relaxed structure and formation energy", "method": {"name": "r²SCAN", "program": "dft", "known_error": "On alloys and other crystals with few anions or none in our tests, it missed measured formation enthalpies by 0.05 eV per atom and volumes by 1.5% on average. Its competing phases and elements may have used any of our builds. Put on one zero, their energies agreed within 0.13 meV per atom in nine of ten, but about one magnetic run in fifty ended in another state."}, "notes": ["A learned potential took the relaxation's first steps, and DFT finished it. No distortion of lower symmetry was looked for, except any that an order of spins or orbitals brings, so the crystal may be unstable against one.", "The values with spin–orbit coupling rest on a further run, with no atom moved. All the others leave it out.", "The hull is built from a list of measured and predicted phases of these elements, in the same method. Most of those were relaxed by a learned potential and then loosely by DFT, which in a few left the potential's cell as it was.", "In our tests the cohesive energies of 22 transition metals missed by 0.4 eV per atom on average, and a compound carries its elements' errors in proportion.", "The states at the Fermi level are averaged over about 0.1 eV.", "A label such as Pd1 counts that element's sites, in the structure's order.", "The formation energy is relative to fcc Pd (ferromagnetic in r²SCAN, unlike the real metal; the moments lower that metal by about 10 meV per Pd atom), grey Sn and trigonal Te.", "Our list of phases has no other structure of this formula, so none was compared."], "values": {"formation_energy_eV_per_atom": -0.185, "energy_above_hull_meV_per_atom": 30, "cohesive_energy_eV_per_atom": 4.12, "band_gap_eV": 0.0, "states_at_fermi_level_per_eV_per_atom": 0.76, "unenhanced_sommerfeld_coefficient_mJ_per_K2_per_mol_of_atoms": 1.8, "density_g_per_cm3": 11.57, "volume_Å3_per_atom": 15.58, "magnetic_order": "none", "formation_energy_with_spin_orbit_eV_per_atom": -0.181, "band_gap_with_spin_orbit_eV": 0.0, "states_at_fermi_level_with_spin_orbit_per_eV_per_atom": 0.77, "dimensions_of_bonding": 3, "is_polar": false, "nearest_neighbours_Å": {"Pd–Pd": 2.77, "Pd–Sn": 2.78, "Pd–Te": 2.78}, "neighbours": {"Pd1, Pd2 and Pd4": "12 Pd at 2.77 to 2.87 Å [cuboctahedron]", "Pd3": "8 Pd at 2.78 Å, 2 Sn at 2.87 Å and 2 Te at 2.87 Å", "Pd5": "10 Pd at 2.77 to 2.87 Å, 1 Sn at 2.78 Å and 1 Te at 2.78 Å", "Sn": "12 Pd (8 at 2.78 and 4 at 2.87 Å) [cuboctahedron]", "Te": "12 Pd (8 at 2.78 and 4 at 2.87 Å) [TePd₁₂ cuboctahedron]"}, "lowest_mixture_of_other_formulas": [{"formula": "Pd13Sn2", "space_group": "P-1", "share_of_atoms": 0.469, "formation_energy_eV_per_atom": -0.291, "structure_is_from": "OQMD"}, {"formula": "Pd5Te", "space_group": "C2/m", "share_of_atoms": 0.375, "formation_energy_eV_per_atom": -0.208, "structure_is_by_analogy": true}, {"formula": "Pd", "share_of_atoms": 0.156}], "energy_above_that_mixture_meV_per_atom": 30}, "structure": {"cell": {"a": 5.739, "c": 7.569}, "sites": [["Pd", "1a", 0, 0, 0], ["Pd", "1c", 0.5, 0.5, 0], ["Pd", "2e", 0, 0.5, 0.5], ["Pd", "2f", 0, 0.5, 0], ["Pd", "8r", 0.2495, 0.2495, 0.2489], ["Sn", "1b", 0, 0, 0.5], ["Te", "1d", 0.5, 0.5, 0.5]], "relaxed_in": "r²SCAN", "before_relaxation": {"source": "a calculated one from the Alexandria database", "space_group": "P4/mmm", "cell": {"a": 5.794, "c": 7.642}, "sites": [["Pd", "1a", 0, 0, 0], ["Pd", "1c", 0.5, 0.5, 0], ["Pd", "2e", 0, 0.5, 0.5], ["Pd", "2f", 0, 0.5, 0], ["Pd", "8r", 0.2497, 0.2497, 0.2493], ["Sn", "1b", 0, 0, 0.5], ["Te", "1d", 0.5, 0.5, 0.5]]}}, "notes_on_the_results": {"notes": ["The relaxed crystal is itself among the listed phases, one from Alexandria.", "No lower state came from starting with parallel or opposed spins."]}, "run_times": {"relaxation_and_ground_state": ["The learned potential PET-MAD, first guess at the structure, which DFT may not use (16 atoms): 10 s on 4 vCPUs (AMD EPYC).", "r²SCAN single point, 6 runs (16 atoms): from 21 s (150 k-points, light settings) to 61 s (150 k-points, spin-polarised, light settings) on 4 vCPUs (Intel Xeon), summing to 3.9 min.", "r²SCAN single point, 6 runs: from 17 s to 76 s (both of those: 32 atoms, 72 k-points, spin-polarised, light settings) on 16 vCPUs, summing to 3.7 min.", "r²SCAN relaxation (16 atoms, 150 k-points, 6 steps): 14 s on 16 vCPUs (Intel Xeon).", "r²SCAN single point with band energies (16 atoms, 192 k-points, bands at 90 k-points): 16 s on 16 vCPUs (Intel Xeon).", "r²SCAN single point with density of states (16 atoms, 72 k-points, 576-point k-mesh for the density of states): 16 s on 16 vCPUs (Intel Xeon).", "r²SCAN+SOC single point with density of states (16 atoms, 72 k-points, 576-point k-mesh for the density of states): 56 s on 16 vCPUs (Intel Xeon).", "Together these used 1.7 vCPU-hours."]}}